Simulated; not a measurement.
{"film": "amorphous In–Ga–Zn oxide (In:Ga:Zn = 1:1:2)", "defect": "one H in an oxygen vacancy", "method": "Plane-wave PAW DFT in VASP 6.6.1, with the potentials In_d, Ga_d_GW, Zn, O and H, at 450 eV, in a periodic amorphous cell of about 72 metal atoms, made self-consistent at the one k-point (¼, ¼, ¼). Each run begins with a rough one in PBEsol, which in a charged cell gives a BRMIX warning, as it starts from neutral atoms. Every run is a single point at a structure that r²SCAN relaxed in our DFT code, in a cell that a learned potential had quenched. A defect's structure is a minimum from a search about one site. It needn't be the lowest there, nor its charge the stable one. The cell has one defect for about 100 O, and a uniform background cancels any charge. Its O are matched to the perfect film's by the least movement, which also names any vacant site, and a distance from the defect is from the nearest of that site and its H. r²SCAN and LAK are meta-GGAs, and HSE06 is a screened hybrid. A shift is a core electron's binding energy, as XPS sees it, less its element's mean in the perfect cell. An initial-state shift has no hole, and is that of the depth of r²SCAN's 1s level, for the metals too. A shift with the hole comes from the cost in total energy of taking an electron from one atom's O 1s, In 3d, Ga 2p or Zn 2p shell and out of the cell, while the valence electrons relax, without spin, and the atoms and the other core electrons are held. That cost less the 1s level's depth is set against its mean over eight O, or two atoms of that metal, drawn at random from the perfect cell, and the difference is added to the initial-state shift. A defect's cell is aligned with the perfect one on the levels of the half of the atoms that lie furthest from the defect. The atoms described are any hydroxyl's O, the nearest metal to any H on metal and, where electrons are trapped, the nearby metal or pair of metals whose spheres gain most s electrons in r²SCAN. Beside an H, those must also match the metals that hold the electrons in our DFT code. If that leaves no O or no metal, the most changed one is added, which is that within 4 Å whose 1s level the defect moves most, up or down. In, Ga and Zn count as bonded to O within 2.65, 2.35 and 2.5 Å, and to H within 2.45, 2.2 and 2.25, and H to O within 1.3.", "film's_making": "The film is modelled by 8 cubic, periodic and stoichiometric cells of 162 atoms, with no surface and no hydrogen of their own. A learned potential cooled each from a melt, at 30 K/ps from 1,900 to 700 K, at no pressure. Most compositions were cooled more slowly, but those like this one then tend to crystallise. r²SCAN relaxed the cells to zero pressure, though a cube keeps a shear stress of about 1 GPa, and aged them: it put a vacancy (neutral, and +2) or a proton at each O, or a hydride beside each metal atom, relaxed, undid that and relaxed again, and kept any form that was over 0.04 eV lower with no O–O or metal–metal bond. A wider search can still find lower ones. A sputtered or ALD film isn't made so, and its structure may differ.", "known_errors": "An initial-state shift can have the wrong sign beside a defect: in our first 450 or so defects, r²SCAN's hole added 0.4 to 1.0 eV at a hydroxyl, and took 0.3 to 1.0 eV from a metal with trapped electrons, 0.2 ± 0.1 from a hydride's metal and 0.1 ± 0.2 from an O beside a vacancy. Beside a charged defect that was alone, with no free carriers, the shifts would be roughly 0.2 eV higher for each positive charge and lower for each negative one, which can be 100% of them, and that isn't added. The few drawn atoms leave the zero of the shifts with a hole unsure by about 0.04 eV, or 8% of a shift of 0.5 eV. In five defects' cells, a cutoff of 600 eV or four k-points moved r²SCAN's shifts by at most 0.01 eV, or 2% of their mean size. Between gases, such shifts were within about 5% of those of PySCF with all electrons, though each metal had only two or three gases. No larger cell was tried, and no second code has repeated a film.", "lab_check": "Against hydroxyls' measured O 1s shifts in eight crystalline hydroxides and oxyhydroxides, r²SCAN's were 14% (0.16 eV) off on average, mostly too small, which passes our bar of 25%. LAK's and HSE06's were 12% off. In amorphous InGaZnO₄, ZnGa₂O₄ and ZnAl₂O₄, seven separations of O 1s from a metal's line, less the same in that metal's own oxide, were 92% (0.23 eV) off in r²SCAN, which misses that bar, though the sources themselves scatter by 0.1 to 0.3 eV. The shifts of metal–metal bonds in GaSe and InSe had the right sign and were 33% too small, but are too few for a test. No shift at a vacancy or a hydride was checked.", "series": "XPS shifts: single H atoms in oxygen vacancies in amorphous In–Ga–Zn oxide (In:Ga:Zn = 1:1:2)", "cell": {"name": "cell 8, site 130", "atoms_with_no_defect": "In18 Ga18 Zn36 O90", "side_Å": 12.73, "film's_density_g/cm³": 5.67}, "charge": "+1", "hydrogen_is": "H on metal", "metals_about_the_vacant_site_in_the_perfect_film": "InGaZn2", "atoms_within_4_Å_of_the_defect_or_described_below,_by_their_numbers_in_this_cell,_xyz_in_Å": "the vacant site: -0.57 0.17 0.02; H 161: 0.00 0.00 0.00; Ga 29: 0.44 0.61 1.45; Zn 60: 0.62 0.15 -1.78; In 0: -1.55 -2.06 -0.44; O 108: -0.20 -1.61 -2.08; O 84: -2.57 -0.58 -1.57; O 126: 0.63 2.42 1.13; O 125: -0.67 0.08 2.80; Zn 69: -3.47 0.48 -0.15; O 91: 2.12 0.14 2.02; O 139: 2.46 0.04 -1.77; O 99: -3.01 -1.44 1.02; Ga 28: 0.60 3.11 -0.55; O 144: -1.13 3.15 -1.20; O 160: -0.31 1.23 -3.09; Zn 52: -2.42 -0.87 2.75; O 118: -0.70 -3.29 0.96; O 72: 2.74 -2.25 0.24; O 138: -3.45 1.90 1.34; In 6: -1.64 -0.43 -3.46; Ga 27: 3.23 -1.55 -1.34; O 89: 1.79 2.93 -1.93; Zn 51: 3.09 -1.48 1.97", "atoms": [{"line": "O 1s of atom 99", "is": "the most changed O within 4 Å", "neighbours_(and_how_many_O_each_metal_has)": "Zn at 1.92 Å (4 O), In at 2.16 Å (5 O), Zn at 2.29 Å (5 O), In at 2.30 Å (6 O)", "from_the_defect_Å": 3.09, "in_the_perfect_film": "Zn at 1.89 Å (4 O), In at 2.12 Å (6 O), In at 2.13 Å (6 O)", "moved_from_there_Å": 0.27, "initial-state_shift_in_r²SCAN_eV": -0.29, "of_which_the_change_from_the_perfect_film_eV": 0.65, "shift_with_the_hole_eV": {"r²SCAN": -0.5, "LAK": -0.51, "HSE06": -0.5}}, {"line": "Ga 2p of atom 29", "is": "the nearest metal to an H on metal", "neighbours": "O at 1.83, 1.84 and 1.85 Å; H at 1.63 Å; nearest metal Ga at 3.07 Å", "from_the_defect_Å": 1.63, "in_the_perfect_film": "O at 1.83, 1.84, 1.85 and 1.86 Å; nearest metal Ga at 3.05 Å", "moved_from_there_Å": 0.15, "initial-state_shift_in_r²SCAN_eV": 0.38, "of_which_the_change_from_the_perfect_film_eV": 0.37, "shift_with_the_hole_eV": {"r²SCAN": 0.2, "LAK": 0.2, "HSE06": 0.22}}], "other_atoms_within_4_Å": {"columns": "the atom (and its neighbours), its distance from the defect in Å, its initial-state shift in r²SCAN, and the change in that from the perfect film, in eV", "rows": ["Zn 60 (3 O and 1 H, was 4 O) 1.89 0.56 0.58", "In 0 (5 O, was 6 O) 2.47 0.48 0.52", "O 108 (In2Zn2) 2.64 0.03 0.33", "O 84 (In3Zn) 2.66 0.02 0.30", "O 126 (InGa2) 2.74 0.28 0.05", "O 125 (InGaZn) 2.78 0.01 0.11", "Zn 69 (5 O) 2.92 0.04 -0.10", "O 91 (Ga2Zn) 2.93 0.05 -0.01", "O 139 (GaZn2) 3.03 -0.17 0.11", "Ga 28 (4 O) 3.22 0.11 -0.13", "O 144 (InGaZn, was InGaZn2) 3.27 -0.20 -0.38", "O 160 (In2Zn2) 3.30 0.06 -0.01", "Zn 52 (4 O) 3.46 -0.39 0.17", "O 118 (In2Ga) 3.50 0.32 0.31", "O 72 (InGaZn) 3.55 -0.29 0.08", "O 138 (Zn4) 3.61 0.35 0.06", "In 6 (6 O) 3.69 -0.09 0.13", "Ga 27 (4 O) 3.82 -0.31 0.15", "O 89 (Ga2Zn) 3.95 0.16 -0.06", "Zn 51 (4 O) 3.95 -0.06 -0.02"]}, "initial-state_shifts_in_r²SCAN_of_the_cell's_89_O": {"mean_change_from_the_perfect_film_of_the_13_within_4_Å_eV": 0.12, "greatest_eV": {"here": 0.85, "at_the_same_sites_in_the_perfect_film": 0.78}, "number_over_+0.8_eV": {"here": 1, "at_the_same_sites_in_the_perfect_film": 0}}, "rough_addition_to_the_shifts_beside_the_defect_if_it_were_alone,_with_no_background_or_free_carriers,_as_a_point_charge_in_the_film's_calculated_static_permittivity_eV": 0.23, "mean_seconds_for_one_hole_on_16_vCPUs,_with_the_last_two_starting_from_r²SCAN's_orbitals": {"the start in PBEsol": 222, "r²SCAN": 361, "LAK": 426, "HSE06": 2292}, "run_times": ["r²SCAN ground state, with core levels and field gradients, in VASP, 2 runs (162 atoms): 511 to 724 s each on 16 vCPUs (AMD EPYC).", "single points with a core hole in r²SCAN, then LAK, then HSE06, in VASP, 2 runs (162 atoms): 2,798 to 3,805 s each on 16 vCPUs (AMD EPYC).", "LAK ground state, with core levels and field gradients, in VASP (162 atoms): 773 s on 16 vCPUs (AMD EPYC).", "HSE06 ground state, with core levels and field gradients, in VASP (162 atoms): 2,651 s on 16 vCPUs (Intel Xeon)."]}